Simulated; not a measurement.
{"formula": "Ca2(CO3)F2", "space_group": "Pbcn", "property": "electronic permittivity and Born charges", "method": {"name": "HSE06 perturbation theory, with the ions held, on the structure from r²SCAN", "program": "dft", "known_error": "In our tests of HSE06 on 19 crystals without moments, the electronic permittivity was typically 2% from the measured one, and at worst 35% too low."}, "notes": ["The indices and the reflectance, at normal incidence, hold well below the gap and above the vibrations, and the polarisability is by Clausius and Mossotti's relation. A single permittivity is a mean over directions, and the single index and the reflectance follow from the mean electronic permittivity. The principal indices are listed lowest first, and the birefringence is their spread.", "Tensors have x along a and y in the plane of a and b, and a Born tensor is that of the atom at its site's listed position, with a row for each direction of the field. An element's sites are numbered in the structure's order.", "The structure's stability wasn't tested in HSE06.", "The remaining notes are on the crystal's structure and ground state.", "The gap in r²SCAN is typically 20 to 30% too narrow, by our tests."], "values": {"electronic_permittivity": 2.5, "refractive_index": 1.58, "principal_refractive_indices": [1.531, 1.602, 1.612], "birefringence": 0.081, "reflectance_below_the_gap": 0.051, "electronic_polarisability_Å3_per_formula_unit": 7.43, "electronic_permittivity_tensor": [[2.57, 0, 0], [0, 2.6, 0], [0, 0, 2.34]], "born_charges_e": [{"site": "Ca", "mean": 2.44, "tensor": [[2.49, -0.28, -0.04], [-0.22, 2.53, -0.05], [0.07, 0, 2.31]]}, {"site": "C", "mean": 2.15, "tensor": [[2.58, 0, -1.04], [0, 2.85, 0], [-0.95, 0, 1.0]]}, {"site": "O1", "mean": -1.53, "tensor": [[-1.23, 0, 0.05], [0, -2.27, 0], [-0.02, 0, -1.09]]}, {"site": "O2", "mean": -1.52, "tensor": [[-1.85, 0.5, 0.53], [0.47, -1.58, -0.22], [0.46, -0.23, -1.13]]}, {"site": "F", "mean": -1.23, "tensor": [[-1.31, 0.05, 0.04], [0.04, -1.25, 0.07], [-0.03, 0.07, -1.14]]}]}, "measured": ["Measured: refractive index 1.593 (brenkite, at 589 nm, greatest principal value).", "Measured: refractive index 1.59 (brenkite, at 589 nm, middle principal value)."], "structure": {"cell": {"a": 7.618, "b": 7.537, "c": 6.494}, "sites": [["Ca", "8d", 0.1759, 0.1613, 0.0344], ["C", "4c", 0, 0.5281, 0.25], ["O", "4c", 0, 0.6998, 0.25], ["O", "8d", 0.1329, 0.4446, 0.1785], ["F", "8d", 0.1199, 0.1211, 0.3979]], "relaxed_in": "r²SCAN", "starting_structure": "a measured one from the Crystallography Open Database"}, "ground_state": {"method": "r²SCAN", "program": "dft", "energy_above_hull_meV_per_atom": 10, "magnetic_order": "none"}, "run_times": {"this_property": ["HSE06 single point (32 atoms, 8 k-points): 13 s on 16 vCPUs (AMD EPYC).", "HSE06 DFPT permittivity and Born charges with their ground state (32 atoms, 8 k-points): 6.5 min on 16 vCPUs (AMD EPYC).", "Together these used 1.8 vCPU-hours."]}}